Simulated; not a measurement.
{"formula": "Mo3Si", "space_group": "Pm-3n", "property": "relaxed structure and ground state", "method": {"name": "revPBE+D3", "program": "dft", "in_general": "The crystal is relaxed with density functional theory in a plane-wave PAW code, using revPBE+D3, with spin. That is revPBE, a GGA functional, with the D3(BJ) correction for dispersion forces. DFT starts from a learned potential's guess (PET-MAD or PET-OMat) where that lies near the starting structure, and from the starting structure too where the guess goes far. A few collinear magnetic orders are tried wherever a moment survives, and the relaxation keeps the starting symmetry unless such an order lowers it. All this is at 0 K, for perfectly ordered crystals, without zero-point energy, spin–orbit coupling or a Hubbard U."}, "values": {"volume_Å3_per_atom": 14.07, "density_g_per_cm3": 9.32, "formation_energy_eV_per_atom": -0.432, "band_gap_eV": 0.0, "magnetic_order": "none"}, "structure": {"cell": {"a": 4.829}, "sites": [["Mo", "6c", 0.25, 0, 0.5], ["Si", "2a", 0, 0, 0]], "relaxed_in": "revPBE+D3", "starting_structure": "a measured one from the Crystallography Open Database", "before_relaxation": {"space_group": "Pm-3n", "cell": {"a": 4.889}, "sites": [["Mo", "6c", 0.25, 0, 0.5], ["Si", "2a", 0, 0, 0]]}}, "measured": ["Measured at an unlisted temperature: a = 4.889 Å (Dopovidi Akademii Nauk Ukrains'koi RSR, Seriya A: Fiziko-Tekhnichni ta Matematichni Nauki, page 553, 1970; COD 1539541). The relaxed volume is 3.6% smaller."], "notes_on_the_results": {"notes": ["Relaxed Mo₃Si: space group Pm-3n, 8 atoms in the primitive cell, 14.07 Å³ per atom, 9.32 g/cm³", "Neighbours: Mo has 10 Mo (2 at 2.41 and 8 at 2.96 Å) and 4 Si at 2.70 Å. Si has 12 Mo at 2.70 Å [icosahedron].", "Formation energy: −0.432 eV per atom, from bcc Mo (space group Im-3m) and Si (space group Fd-3m).", "Magnetism: no moments. No lower state came from starting with parallel spins.", "Band gap (revPBE+D3): none, so it is a metal. The density of states at the Fermi level, averaged over about 0.1 eV, is 0.44 per eV per atom."]}, "run_times": {"this_calculation": ["revPBE+D3 single point, 5 runs (8 atoms): from 3 s (250 k-points, light settings) to 11 s (250 k-points, spin-polarised, light settings) on 4 vCPUs (Intel Xeon), summing to 28 s.", "revPBE+D3 relaxation (8 atoms, 500 k-points, 5 steps): 6 s on 4 vCPUs (Intel Xeon).", "revPBE+D3 single point with band energies (8 atoms, 500 k-points, bands at 85 k-points): 28 s on 4 vCPUs (Intel Xeon).", "s-dftd3, D3 dispersion energies at several volumes (8 atoms): 1 s on 4 vCPUs (AMD EPYC).", "Together these used 4.2 vCPU-minutes."]}}